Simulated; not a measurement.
{"formula": "Sr2GaAlSe5", "space_group": "Cmc2_1", "property": "point defect", "of": {"defect": "La on Sr's site", "site": ["Sr", "4a", 0, 0.1231, 0.3794]}, "method": {"name": "r²SCAN+rVV10 supercell at one k-point, searched from several starting structures in PBEsol, corrected for its size, and set against HSE06's band edges", "program": "VASP 6.6.1, with our DFT code for the band edges and the permittivity, and pydefect 0.10.1 for the correction"}, "notes": ["Charges from +1 to −1 were calculated, in a supercell of 54 atoms whose images lie 11.0 Å apart. There, at one mean-value k-point, away from Γ, VASP relaxed eleven defect structures with PBEsol, and then, with r²SCAN+rVV10, the best at each charge that the defect held. A relaxation stops, often at its first step in the second functional, once it is predicted to gain under 4 meV more in the first or 8 meV in the second, and that gain is counted. One that runs out of steps may have up to 50 meV left. The size correction (after Kumagai and Oba) uses a static permittivity of 12.5 to 16.3 by axis. Of two sites it is on the one that is lowest at a charge of +1, by 0.05 eV in PBEsol. Its other charges were started only there, and on another site its levels may differ.", "Only the nearest neighbours are listed, so longer bonds may be left out.", "The remaining notes are on the crystal's structure and ground state.", "The gap in r²SCAN+rVV10 is typically 20 to 30% too narrow, by our tests."], "caution": "Some of these results are doubtful; see the notes after them.", "structure": {"cell": {"a": 3.889, "b": 18.713, "c": 12.404}, "sites": [["Sr", "4a", 0, 0.1156, 0], ["Sr", "4a", 0, 0.1231, 0.3794], ["Ga", "4a", 0, 0.4371, 0.2329], ["Al", "4a", 0, 0.2265, 0.6575], ["Se", "4a", 0, 0.0429, 0.6222], ["Se", "4a", 0, 0.2835, 0.0216], ["Se", "4a", 0, 0.3114, 0.2926], ["Se", "4a", 0, 0.3525, 0.687], ["Se", "4a", 0, 0.4956, 0.4007]], "relaxed_in": "r²SCAN+rVV10", "starting_structure": "a calculated one from the Alexandria database"}, "values": {"host_band_gap_eV": 2.27, "stable_charges": [1, 0], "transition_levels": [{"charges": "+1/0", "above_valence_band_eV": 2.24, "below_conduction_band_eV": 0.03, "kind": "shallow donor"}], "formation_energy_with_fermi_level_at_valence_band_top_eV": {"+1": -1.27, "0": 0.96}, "formation_energy_with_fermi_level_in_mid_gap_eV": -0.14, "growth_for_these_energies": {"favours_the_defect": "most", "chemical_potentials_from_elements_at_0_K_eV": {"La": -4.2, "Sr": -3.61}, "in_equilibrium_with": ["the phases into which the crystal would decompose, in its place", "solid SrSe from the Materials Project", "solid SrGa₂Se₄ from OQMD", "solid GaSe from the Materials Project", "solid SrLa₂Se₄ from the Materials Project"]}}, "ground_state": {"method": "r²SCAN+rVV10", "program": "our DFT code", "energy_above_hull_meV_per_atom": 67, "magnetic_order": "none"}, "notes_on_the_results": {"notes": ["Aligned by the mean electrostatic potential, HSE06's valence-band top lies 0.32 eV below r²SCAN+rVV10's, and its conduction-band bottom 0.17 eV above r²SCAN+rVV10's, whose gap is 1.77 eV with the supercell's settings. Unless it is said below, a deep level stays put while those edges move, so its depth changes by that edge's shift.", "The level (+1/0) is shallow: no deeper state of its electron was found by a search that began in PBEsol, and a hydrogen-like model with a calculated band mass of 0.41 free-electron masses binds it by roughly 0.028 eV.", "At a charge of +1, it has 8 Se at 3.04 to 3.63 Å, where Sr had 8 Se at 3.09 to 3.69 Å.", "These energies put the crystal 67 meV per atom above its competing phases of other formulas, so it is taken as level with them, which narrows the chemical potentials' range or fixes them.", "Where La has a partly filled d or f shell, its levels are less sure, since r²SCAN misplaces such a shell. At a charge of −1 the extra electrons spread widely from each of the search's usual starting structures that settled in PBEsol, whose conduction band lies too low. A DX centre isn't ruled out.", "With the Fermi level less than 1.27 eV above the valence-band top its energy is below zero, so it would form until it had pushed the Fermi level back. No growth is in equilibrium with so unstable a crystal. Its own atoms' chemical potentials are on average 0.07 eV higher than those that are used, and one element's may be many times that, which would shift the formation energies, but not the levels."], "on_the_method": {"known_error": "Twenty donors' levels were 0.15 eV from measured ones on average, but the seven deeper than 0.1 eV were 0.4 off and the worst 1.4; formation energies were 0.5 eV off for Schottky and Frenkel pairs, nearly all in halides, and a like calculation of neutral oxygen vacancies was 0.8 eV off."}}, "run_times": {"this_property": ["Our DFT code, r²SCAN single point, 2 runs (18 atoms): 13 s (20 k-points) and 39 s (80 k-points) on 4 vCPUs (AMD EPYC).", "Our DFT code, r²SCAN single point with band energies (18 atoms, 20 k-points, bands at 48 k-points): 17 s on 16 vCPUs (AMD EPYC).", "Our DFT code, r²SCAN single point with band energies, 2 runs (18 atoms): 20 s (20 k-points, bands at 8 k-points) and 31 s (81 k-points, bands at 4 k-points) on 4 vCPUs (AMD EPYC).", "Our DFT code, HSE06 single point with band energies (18 atoms, 20 k-points, bands at 1 k-point): 3.3 min on 16 vCPUs (AMD EPYC).", "Our DFT code, r²SCAN DFPT Γ-point phonons, permittivity and Born charges with their ground state (18 atoms, 40 k-points, further k-points of its own for the field's response): 2.8 min on 16 vCPUs (AMD EPYC).", "pydefect, finite-size charge corrections, 15 runs: 2 to 4 s each on 4 vCPUs, summing to 40 s.", "Its runs, timed or not, include those on the perfect crystal, and any on an element, but not those behind its hull of competing phases."]}}